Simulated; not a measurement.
{"formula": "SmCu3Mn4O12", "space_group": "Im-3", "property": "electric field gradients and quadrupole couplings", "method": {"name": "r²SCAN+U (U = 3 eV on Cu and 1.7 eV on Mn)", "program": "our DFT code", "known_error": "In our tests on 74 crystals, none a known magnet or with a U, 83 quadrupole couplings lay typically 10% from the measured ones, but small ones can be far off, and in four salts with nearly degenerate d orbitals Fe's Mössbauer splittings were mostly 1.6 to 3 times too large."}, "notes": ["The gradients are for atoms at rest. Vzz is the tensor's principal value of largest size. A coupling is the size of eQVzz/h, for the isotope's tabulated quadrupole moment Q (Stone, IAEA, INDC(NDS)-0833, 2021).", "The gradients are those of the magnetic state, whose order, uneven filling of the orbitals or slight distortion can give a site a gradient or an asymmetry that the structure's symmetry forbids. Where it makes a site's atoms differ, the largest is given. An NQR line leaves out the hyperfine field of that order, which would split it.", "In our tests on five metals of lanthanides with 4f in the core, each relaxed in both codes, our DFT code's and VASP's gradients at atoms other than the lanthanide and Pt differed by up to a quarter, and small ones and their asymmetries by more.", "Any hyperfine field from the 4f moments of Sm is left out.", "The remaining notes are on the crystal's structure and ground state.", "Sm is calculated as trivalent, with its 4f electrons held in the core, so their moment and levels are left out. Its PAW file is pslibrary's, regenerated with an added f projector that was set by agreement with VASP.", "r²SCAN+U can choose the wrong magnetic order, or give one to a crystal that really has none."], "caution": "Some of these results are doubtful; see the notes after them.", "values": {"sites": {"Sm": {"Vzz_1e21_V_per_m2": 0.0}, "Cu": {"Vzz_1e21_V_per_m2": -9.71, "asymmetry": 0.23, "Vzz_axis": "along ⟨100⟩", "isotope": "63Cu", "quadrupole_coupling_size_MHz": 51.7, "highest_NQR_line_MHz": 26.1}, "Mn": {"Vzz_1e21_V_per_m2": -1.1, "asymmetry": 0.0, "isotope": "55Mn", "quadrupole_coupling_size_MHz": 8.78, "highest_NQR_line_MHz": 2.63}, "O": {"Vzz_1e21_V_per_m2": -8.21, "asymmetry": 0.88, "isotope": "17O", "quadrupole_coupling_size_MHz": 5.08, "highest_NQR_line_MHz": 1.37}}}, "structure": {"cell": {"a": 7.281}, "sites": [["Sm", "2a", 0, 0, 0], ["Cu", "6b", 0, 0.5, 0.5], ["Mn", "8c", 0.25, 0.25, 0.25], ["O", "24g", 0, 0.1796, 0.2989]], "relaxed_in": "r²SCAN+U (U = 3 eV on Cu and 1.7 eV on Mn)", "starting_structure": "a calculated one from the Materials Project"}, "ground_state": {"method": "r²SCAN+U", "program": "our DFT code", "energy_above_hull_meV_per_atom": 0, "magnetic_order_without_4f_moments": "ferrimagnetic"}, "notes_on_the_results": {"notes": ["By Löwdin's projections, Cu's d orbitals hold 9.29 electrons, and dxy + dx²−y² − (dxz + dyz)/2 − dz² is −0.61, with z along the axis of Vzz. These counts move charge from anions to cations, so they compare only between sites with like neighbours, and to about 0.03 electron. A positive imbalance makes Vzz more positive, but uneven p orbitals, which aren't counted, often outweigh it.", "At Mn and O, a coarser mesh of k-points may change the gradient by up to a quarter, or by 0.04 × 10²¹ V/m² where it is small.", "Where the asymmetry is near 1, Vzz's sign and axis say little.", "The remaining notes are on the crystal's structure and ground state.", "The electrons with a U may settle in several states, and this is the lowest that a search found in this cell.", "The ground state's Fermi level lies about 0.6 eV above a gap of about 0.3 eV, with 1 electron between them for every 20 atoms.", "The crystal comes out as a metal with its U, which suits insulators: a U favours moments, and an order of charges or orbitals that would open a gap can be missed."]}, "run_times": {"this_property": ["Our DFT code, r²SCAN+U single point with electric field gradients, 2 runs (20 atoms, spin-polarised): 23 s (8×8×8 k-mesh) and 33 s (10×10×10 k-mesh) on 16 vCPUs (AMD EPYC).", "Our DFT code, r²SCAN+U single point (20 atoms, 8×8×8 k-mesh, spin-polarised): 28 s on 16 vCPUs (AMD EPYC).", "Together these used 22 vCPU-minutes."]}}